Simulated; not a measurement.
{"formula": "Fr2SrF4", "space_group": "I4/mmm", "property": "band gap", "method": {"name": "HSE06, without phonons or spin–orbit coupling, but for the values that name the coupling", "program": "dft"}, "notes": ["The change that spin–orbit coupling makes to the gap is from HSE06 made self-consistent with it.", "Coordinates of k are in the reciprocal axes of the conventional cell.", "The remaining notes are on the crystal's structure and ground state.", "Nearly all the compounds of Fr from which the hull is built are copies of like elements' compounds, so a missing competing phase is likelier than usual."], "structure": {"cell": {"a": 4.756, "c": 15.302}, "sites": [["Fr", "4e", 0, 0, 0.3509], ["Sr", "2a", 0, 0, 0], ["F", "4c", 0, 0.5, 0], ["F", "4e", 0, 0, 0.1572]], "relaxed_in": "r²SCAN", "starting_structure": "a guess, made by putting other elements into another crystal's structure, with its cell estimated from like compounds, by learned potentials and a fit to DFT's volumes"}, "values": {"band_gap_eV": 7.05, "gap_type": "indirect", "valence_top_at": "zone-boundary point k = (0, 0, 1)", "conduction_bottom_at": "Γ", "least_direct_gap_eV": 7.17, "least_direct_gap_at": "Γ", "band_gap_with_spin_orbit_eV": 6.88, "least_direct_gap_with_spin_orbit_eV": 7.02}, "ground_state": {"method": "r²SCAN", "program": "dft", "energy_above_hull_meV_per_atom": 7, "band_gap_eV": 5.92, "band_gap_with_spin_orbit_eV": 5.81, "magnetic_order": "none"}, "notes_on_the_results": {"on_the_method": {"known_error": "In our tests on 19 halides to which it gave over 6 eV, HSE06 was 2 eV narrower than the measured gap on average."}}, "run_times": {"this_property": ["HSE06 single point with band energies (7 atoms, 32 k-points, bands at 2 k-points): 9 s on 16 vCPUs (Intel Xeon).", "HSE06 single point (7 atoms, 32 k-points): 7 s on 16 vCPUs (Intel Xeon).", "HSE06+SOC single point (7 atoms, 32 k-points): 1.9 min on 16 vCPUs (AMD EPYC).", "Together these used 35 vCPU-minutes."]}}